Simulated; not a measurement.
{"formula": "Zr6PdAu5", "space_group": "C2/m", "property": "relaxed structure and formation energy", "method": {"name": "r²SCAN", "program": "our DFT code", "known_error": "On alloys and other crystals with few anions or none in our tests, it missed measured formation enthalpies by 0.05 eV per atom and volumes by 1.5% on average. Its competing phases and elements may have used any of our builds. Put on one zero, their energies agreed within 0.13 meV per atom in nine of ten, but about one magnetic run in fifty ended in another state."}, "notes": ["A learned potential took the relaxation's first steps, and DFT finished it. No distortion of lower symmetry was looked for, except any that an order of spins or orbitals brings, so the crystal may be unstable against one.", "The values with spin–orbit coupling rest on a further run, with no atom moved and the spins started along c. All the others leave it out. In our tests on six compounds, our DFT code and VASP differed by 0.01 eV per atom on average in the coupling's effect on the formation energy.", "The hull is built from a list of measured and predicted phases of these elements, in the same method. Most of those were relaxed by a learned potential and then loosely by DFT, which in a few left the potential's cell as it was.", "In our tests the cohesive energies of 22 transition metals missed by 0.4 eV per atom on average, and a compound carries its elements' errors in proportion.", "The states at the Fermi level are averaged over about 0.1 eV.", "A label such as Zr1 counts that element's sites, in the structure's order.", "The formation energy is relative to ω-Zr (lower in r²SCAN than its usual form), fcc Pd (ferromagnetic in r²SCAN, unlike the real metal; the moments lower that metal by about 10 meV per Pd atom) and fcc Au.", "Our list of phases has no other structure of this formula, so none was compared.", "r²SCAN can give a metal moments that are too large, or that the real one lacks, and can choose the wrong order."], "structure": {"cell": {"a": 14.744, "b": 6.525, "c": 5.032, "beta": 104.58}, "sites": [["Zr", "4g", 0, 0.2484, 0], ["Zr", "8j", 0.167, 0.2487, 0.7344], ["Pd", "2c", 0, 0, 0.5], ["Au", "2d", 0, 0.5, 0.5], ["Au", "4i", 0.1642, 0, 0.2546], ["Au", "4i", 0.333, 0, 0.7447]], "relaxed_in": "r²SCAN", "before_relaxation": {"source": "a calculated one from the Alexandria database", "space_group": "C2/m", "cell": {"a": 14.853, "b": 6.491, "c": 5.074, "beta": 104.15}, "sites": [["Zr", "4g", 0, 0.2482, 0], ["Zr", "8j", 0.165, 0.2484, 0.7277], ["Pd", "2c", 0, 0, 0.5], ["Au", "2d", 0, 0.5, 0.5], ["Au", "4i", 0.1656, 0, 0.2487], ["Au", "4i", 0.3327, 0, 0.7516]]}}, "values": {"formation_energy_eV_per_atom": -0.548, "energy_above_hull_meV_per_atom": 64, "cohesive_energy_eV_per_atom": 5.16, "band_gap_eV": 0.0, "states_at_fermi_level_per_eV_per_atom": 0.69, "unenhanced_sommerfeld_coefficient_mJ_per_K2_per_mol_of_atoms": 1.63, "density_g_per_cm3": 11.61, "volume_Å3_per_atom": 19.52, "magnetic_order": "antiferromagnetic", "kind_of_order_is_decided_in_this_method": true, "net_moment_μB_per_formula_unit": 0.0, "formation_energy_with_spin_orbit_eV_per_atom": -0.581, "band_gap_with_spin_orbit_eV": 0.0, "states_at_fermi_level_with_spin_orbit_per_eV_per_atom": 0.67, "dimensions_of_bonding": 3, "is_polar": false, "nearest_neighbours_Å": {"Zr–Au": 2.9, "Zr–Pd": 2.94}, "neighbours": {"Zr1": "6 Au (2 at 2.93, 2 at 2.97 and 2 at 3.00 Å), 2 Pd at 2.99 Å and 4 Zr (2 at 3.08, 1 at 3.24 and 1 at 3.28 Å) [cuboctahedron]", "Zr2": "7 Au at 2.90 to 3.09 Å, 1 Pd at 2.94 Å and 4 Zr at 3.08 to 3.28 Å [anticuboctahedron]", "Pd": "8 Zr (4 at 2.94 and 4 at 2.99 Å) and 4 Au (2 at 2.98 and 2 at 3.26 Å) [cuboctahedron]", "Au1": "8 Zr (4 at 2.95 and 4 at 3.00 Å), 2 Au at 3.02 Å and 2 Pd at 3.26 Å [cuboctahedron]", "Au2": "8 Zr at 2.90 to 3.09 Å, 1 Pd at 2.98 Å and 3 Au (1 at 3.03 and 2 at 3.26 Å) [anticuboctahedron]", "Au3": "8 Zr at 2.92 to 3.09 Å and 4 Au (1 at 3.02, 1 at 3.03 and 2 at 3.26 Å) [anticuboctahedron]"}, "lowest_mixture_of_other_formulas": [{"formula": "ZrAu", "space_group": "P4/nmm", "share_of_atoms": 0.833, "formation_energy_eV_per_atom": -0.599, "structure_is_by_analogy": true}, {"formula": "ZrPd", "space_group": "Cmcm", "share_of_atoms": 0.167, "formation_energy_eV_per_atom": -0.68, "structure_is_from": "the Materials Project"}], "energy_above_that_mixture_meV_per_atom": 64}, "run_times": {"relaxation_and_ground_state": ["The learned potential PET-MAD, first guess at the structure, which DFT may not use (12 atoms): 17 s on 4 vCPUs (AMD EPYC).", "Our DFT code, r²SCAN single point, 2 runs (12 atoms): 13 s (147 k-points, light settings) and 37 s (48 k-points, spin-polarised) on 4 vCPUs (Intel Xeon).", "Our DFT code, r²SCAN single point, 32 runs (spin-polarised): from 17 s (12 atoms, 147 k-points, light settings) to 2.4 min (24 atoms, 72 k-points, light settings) on 16 vCPUs, summing to 26 min.", "Our DFT code, r²SCAN relaxation, 3 runs (spin-polarised): from 74 s (12 atoms, 160 k-points, 7 steps) to 3.9 min (24 atoms, 240 k-points, 4 steps) on 16 vCPUs (Intel Xeon), summing to 6.9 min.", "Our DFT code, r²SCAN single point (24 atoms, 90 k-points, spin-polarised, light settings): 9.9 min on 16 vCPUs (Intel Xeon).", "Our DFT code, r²SCAN single point with band energies (24 atoms, 240 k-points, bands at 154 k-points, spin-polarised): 4.1 min on 16 vCPUs (Intel Xeon).", "Our DFT code, r²SCAN single point with density of states (24 atoms, 50 k-points, 400-point k-mesh for the density of states, spin-polarised): 1.7 min on 16 vCPUs (Intel Xeon).", "Our DFT code, r²SCAN+SOC single point with density of states (24 atoms, 50 k-points, 400-point k-mesh for the density of states): 4.1 min on 16 vCPUs (Intel Xeon).", "Together these used 14 vCPU-hours."]}}